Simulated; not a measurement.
{"reaction": "P(nPr)Cl2 → PCl2 + nPr", "what": "Loss of nPr from dichloro(propyl)phosphine as a radical, in the gas", "ligands": {"nPr": "propyl"}, "about": "Each species is calculated as one uncharged molecule in vacuum, in its lowest form found, whatever its form in a real solid, liquid or vapour. Molecules are chosen to fill series, and some have never been made.", "series": ["Loss of nPr from M(nPr)Cl2 as a radical, in the gas", "Loss of X from PCl2X as a radical, in the gas", "Loss of nPr from P(nPr)Z2 as a radical, in the gas"], "method": {"program": "The DFT code, in Gaussian basis sets, with all electrons and scalar relativity (X2C).", "structures": "Shapes, conformers and spins were searched with the learned potential OrbMol-v2. The lowest few of each spin were then relaxed in PBE0-D3(BJ), which also gave the harmonic vibrations. That used x2c-TZVPPall on C and H, and the energies' basis on other atoms.", "energies": "Single points on those structures, each with a search for lower electronic states, in x2c-TZVPPall (quadruple zeta from K on) with added diffuse functions, and with no counterpoise correction. Open shells are unrestricted, and so is a singlet where that lowers it. Each species has the spin that is lowest in ωB97M-V, which is the main method. ωB97M(2) is a double hybrid.", "CCSD(T)": "On restricted Hartree–Fock orbitals, in x2c-TZVPPall, plus MP2's change on going to x2c-QZVPPall with added diffuse functions. Hf to Hg instead have cc-pwCVTZ-PP and cc-pwCVQZ-PP, with core potentials. The valence is correlated, with any shells just under it, and the rest is frozen. It isn't extrapolated to a complete basis.", "thermal_terms": "An ideal gas at 1 bar, of rigid rotors with PBE0-D3(BJ)'s unscaled harmonic vibrations. The entropy of modes under about 100 cm⁻¹ is damped by Grimme's formula. Only one conformer counts, so entropies and free energies of floppy molecules are rough. All the methods share these terms, and the spin–orbit shift.", "charges_and_bond_orders": "Intrinsic charges and spin populations come from the DFT code's own form of intrinsic atomic orbitals, and bond orders are Wiberg–Mayer indices in similar orbitals.", "spin_orbit_coupling": "Only degenerate radicals' first-order lowering is counted, from their PBE0 orbitals, or for a free atom from the DFT code's built-in PBE atom."}, "check_against_measurements": "On 36 measured main-group bond enthalpies (nearly all to H, halogens or alkyls, and none of them to Ga or In), ωB97M-V is off by a mean of 10 kJ/mol (3.1%), and passes the marks that were set beforehand. Its changes between like molecules are 18% off, and 40 of the 40 clear ones have the right sign. The other methods' mean errors are PBE0-D3(BJ) 4.7% on 39, r²SCAN-D4 5.4% on 39, ωB97M(2) 3.3%, CCSD(T) 3.3% on 38. Cases that the two ωB97M functionals were probably fitted to don't count for those.", "check_of_the_search": "Of 139 random reactions that were searched again, with 2.5 times the effort and other random starts, 0 of 263 species and 2 of 32 saddles came out over 4 kJ/mol lower. The largest fall in a barrier was 41 kJ/mol (13%). The reaction enthalpies moved by a mean of 0.1 kJ/mol (0.04%). That leaves out 1 whose repeat hadn't ended.", "products_less_reactants": {"enthalpy_at_298_K_kJ_per_mol": {"ωB97M-V": 291.0, "PBE0-D3(BJ)": 276.6, "r²SCAN-D4": 258.0, "ωB97M(2)": 295.9, "CCSD(T)": 288.2}, "agreement": "The 5 values agree on its sign. They span 38 kJ/mol, or 13% of ωB97M-V's.", "its_parts_kJ_per_mol": {"ωB97M-V electronic energy": 306.1, "spin–orbit shift": 0.0, "PBE0-D3(BJ) zero-point energy": -18.6, "heating to 298 K": 3.6}, "PBE0-D3(BJ)_entropy_at_298_K_J_per_mol_K": 189, "ωB97M-V_Gibbs_energy_at_1_bar_kJ_per_mol": {"298 K": 235, "500 K": 195, "700 K": 156}, "D3(BJ)_dispersion's_part_of_PBE0's_value_kJ_per_mol": 12.7}, "the_broken_bond_in_PBE0-D3(BJ)": {"ligand": "nPr", "distances_Å": {"P–C": 1.833}, "bond_order": 0.96, "relaxed_force_constant_N_per_m": 275, "ligand's_intrinsic_charge_e": -0.13, "ligand's_Bader_charge_e": -0.41, "electronic_energy_to_part_the_unrelaxed_fragments_kJ_per_mol": 322, "their_relaxation_afterwards_kJ_per_mol": {"the rest": -1, "the ligand": -29}}, "ceilings_on_the_rate": {"method": "A rough ceiling, as no path was searched: the equilibrium constant, times the rate at which the two products would rejoin if every collision of hard spheres 5 Å across did so, and at most kT/h. A barrier to rejoining, a change of spin or the need to line up makes the real rate lower, perhaps by powers of ten. It's the forward rate alone, in the high-pressure limit, so a small molecule at a reactor's pressure can be far slower, and a surface far faster. The rates aren't checked against measurements, and an error of 10 kJ/mol changes one 8-fold at 300 °C. The methods share their entropies, whose error can be tenfold too, and isn't in the spread.", "200 °C": {"log10_of_the_rate_per_s": {"ωB97M-V": -12.3, "PBE0-D3(BJ)": -10.7, "r²SCAN-D4": -8.6, "ωB97M(2)": -12.8, "CCSD(T)": -12.0}, "spread_across_methods_in_powers_of_ten": 4.2, "in_ωB97M-V": {"set_by": "the products' parting", "ΔH_kJ_per_mol": 291, "log10_of_the_prefactor_of_exp(−ΔH/RT)_per_s": 19.8}}, "300 °C": {"log10_of_the_rate_per_s": {"ωB97M-V": -6.7, "PBE0-D3(BJ)": -5.4, "r²SCAN-D4": -3.7, "ωB97M(2)": -7.1, "CCSD(T)": -6.4}, "spread_across_methods_in_powers_of_ten": 3.5, "in_ωB97M-V": {"set_by": "the products' parting", "ΔH_kJ_per_mol": 290, "log10_of_the_prefactor_of_exp(−ΔH/RT)_per_s": 19.8}}, "400 °C": {"log10_of_the_rate_per_s": {"ωB97M-V": -2.8, "PBE0-D3(BJ)": -1.6, "r²SCAN-D4": -0.2, "ωB97M(2)": -3.1, "CCSD(T)": -2.5}, "spread_across_methods_in_powers_of_ten": 2.9, "in_ωB97M-V": {"set_by": "the products' parting", "ΔH_kJ_per_mol": 289, "log10_of_the_prefactor_of_exp(−ΔH/RT)_per_s": 19.7}}}, "species": [{"species": "P(nPr)Cl2", "name": "dichloro(propyl)phosphine", "formula": "C3H7Cl2P", "spin": "singlet", "starts_relaxed": {"by the learned potential": 32, "by DFT, until clearly higher": 3}, "in_PBE0-D3(BJ)": {"bonds_to_the_centre": [{"ligand": "nPr", "count": 1, "distances_Å": {"P–C": 1.833}, "bond_order": 0.96, "relaxed_force_constant_N_per_m": 275, "ligand's_intrinsic_charge_e": -0.13}, {"ligand": "Cl", "count": 2, "distances_Å": {"P–Cl": 2.061}, "bond_order": 0.91, "relaxed_force_constant_N_per_m": 243, "ligand's_intrinsic_charge_e": -0.27}], "angles_degrees": {"C–P–Cl": [98, 99], "Cl–P–Cl": [101]}, "centre's_charge_e": {"intrinsic": 0.67, "Bader": 1.58}, "dipole_moment_D": 2.5, "highest_filled_level_eV": -7.4, "orbital_gap_eV": 6.44, "zero_point_energy_kJ_per_mol": 257.8, "entropy_at_298_K_J_per_mol_K": 385, "strongest_harmonic_infrared_bands_[cm⁻¹,km/mol]": [[497, 78], [515, 86], [722, 16], [3047, 43], [3125, 58]], "atoms_Å": "P 0.000 0.000 0.000; C 1.453 -3.687 -1.288; C 0.957 -2.251 -1.338; C 0.732 -1.680 0.055; H 2.397 -3.755 -0.744; H 1.616 -4.082 -2.292; H 0.732 -4.336 -0.786; H 1.680 -1.629 -1.871; H 0.025 -2.203 -1.911; H 0.004 -2.284 0.608; H 1.655 -1.658 0.639; Cl 0.016 0.398 2.022; Cl 1.657 1.052 -0.637"}}, {"species": "PCl2", "name": "phosphorus dichloride", "formula": "Cl2P", "spin": "doublet", "⟨S²⟩_in_ωB97M-V": 0.753, "starts_relaxed": {"by the learned potential": 8, "by DFT, until clearly higher": 3}, "in_PBE0-D3(BJ)": {"bonds_to_the_centre": [{"ligand": "Cl", "count": 2, "distances_Å": {"P–Cl": 2.034}, "bond_order": 1.05, "relaxed_force_constant_N_per_m": 269, "ligand's_intrinsic_charge_e": -0.21}], "angles_degrees": {"Cl–P–Cl": [102]}, "centre's_charge_e": {"intrinsic": 0.42, "Bader": 1.13}, "centre's_intrinsic_spin_population": 0.84, "dipole_moment_D": 0.57, "highest_filled_level_eV": -6.64, "orbital_gap_eV": 3.46, "zero_point_energy_kJ_per_mol": 7.6, "entropy_at_298_K_J_per_mol_K": 287, "strongest_harmonic_infrared_bands_[cm⁻¹,km/mol]": [[207, 1], [524, 145], [534, 38]], "atoms_Å": "P 0.000 0.000 0.000; Cl -0.631 -0.293 1.912; Cl 1.690 -1.129 -0.078"}}, {"species": "nPr", "name": "propyl radical", "formula": "C3H7", "smiles": "[CH2]CC", "spin": "doublet", "⟨S²⟩_in_ωB97M-V": 0.753}], "run_times": ["search over shapes, conformers and spins, with the learned potential OrbMol-v2, 3 runs (3 to 13 atoms): 11 to 55 s each on 4 vCPUs (AMD EPYC).", "PBE0-D3(BJ) relaxations and vibrations, in the DFT code, 3 runs (3 to 13 atoms): 15 to 181 s each on 4 vCPUs (AMD EPYC).", "single points in four functionals, with PBE0's charges and bond orders, in the DFT code, 3 runs (3 to 13 atoms): 11 to 105 s each on 4 vCPUs (AMD EPYC).", "CCSD(T) in a triple-zeta basis, and MP2 in a quadruple-zeta one, in the DFT code (13 atoms): 89 s on 16 vCPUs (AMD EPYC).", "CCSD(T) in a triple-zeta basis, and MP2 in a quadruple-zeta one, in the DFT code (3 atoms): 9 s on 4 vCPUs (AMD EPYC).", "CCSD(T) in a triple-zeta basis, and MP2 in a quadruple-zeta one, in the DFT code (10 atoms): 22 s on 8 vCPUs (AMD EPYC).", "PBE0-D3(BJ) single points of the two unrelaxed fragments, in the DFT code (3 atoms): 6 s on 4 vCPUs (AMD EPYC)."]}